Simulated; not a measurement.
{"formula": "KZnF3", "space_group": "Pm-3m", "property": "relaxed structure and ground state", "method": {"name": "PBE0", "program": "dft", "in_general": "The crystal is relaxed with density functional theory in a plane-wave PAW code, using PBE0, a hybrid functional with a quarter of exact exchange, with spin. DFT starts from a learned potential's guess (PET-MAD or PET-OMat) where that lies near the starting structure, and from the starting structure too where the guess goes far. A few collinear magnetic orders are tried wherever a moment survives, and the relaxation keeps the starting symmetry unless such an order lowers it. All this is at 0 K, for perfectly ordered crystals, without zero-point energy, spin–orbit coupling, a Hubbard U or long-range dispersion forces. Here r²SCAN relaxes each crystal first and searches its magnetic orders. PBE0 then relaxes it again on a coarser k-mesh, and its energy is corrected to the usual mesh by the change that r²SCAN shows between the two. In HSE06, where we tested it, that leaves an error of about 2 meV per atom in an insulator, and up to 20 in a metal. Where both functionals give a crystal no moments and a gap of over 0.15 eV, and r²SCAN shows that the coarser mesh displaces its structure, that is corrected in the same way."}, "structure": {"cell": {"a": 4.076}, "sites": [["K", "1a", 0, 0, 0], ["Zn", "1b", 0.5, 0.5, 0.5], ["F", "3c", 0, 0.5, 0.5]], "relaxed_in": "PBE0", "starting_structure": "a measured one from the Crystallography Open Database", "before_relaxation": {"space_group": "Pm-3m", "cell": {"a": 4.05}, "sites": [["K", "1a", 0, 0, 0], ["Zn", "1b", 0.5, 0.5, 0.5], ["F", "3c", 0, 0.5, 0.5]]}}, "values": {"volume_Å3_per_atom": 13.54, "density_g_per_cm3": 3.96, "formation_energy_eV_per_atom": -2.716, "band_gap_eV": 7.04, "least_direct_gap_eV": 8.63, "magnetic_order": "none"}, "measured": ["Measured at an unlisted temperature: a = 4.050 Å (Wyckoff, The Structure of Crystals, second edition, 1931; COD 5910077). Cells that old were often given in kX units, and so may be 0.2% too short. The relaxed volume is 1.9% larger."], "notes_on_the_results": {"notes": ["Relaxed KZnF₃: space group Pm-3m, 5 atoms in the primitive cell, 13.54 Å³ per atom, 3.96 g/cm³", "Neighbours: K has 12 F at 2.88 Å [KF₁₂ cuboctahedron]. Zn has 6 F at 2.04 Å [ZnF₆ octahedron]. F has 2 Zn at 2.04 Å (180° apart) and 4 K at 2.88 Å. The shortest K–Zn distance is 3.53 Å.", "Formation energy: −2.716 eV per atom, from bcc K (space group Im-3m), hcp Zn (space group P6_3/mmc) and F₂ molecules.", "Magnetism: no moments.", "r²SCAN had relaxed the crystal to 13.25 Å³ per atom.", "Band gap (PBE0): 7.04 eV, indirect, from R to Γ. The least direct gap is 8.63 eV, at Γ. On this structure r²SCAN's gap is 4.58 eV, and its least direct gap is 6.42 eV."]}, "run_times": {"this_calculation": ["r²SCAN single point, 4 runs (5 atoms): from 2 s (128 k-points, spin-polarised) to 2 s (54 k-points) on 4 vCPUs, summing to 8 s.", "r²SCAN relaxation (5 atoms, 128 k-points, 4 steps): 3 s on 4 vCPUs (Intel Xeon).", "PBE0 relaxation (5 atoms, 54 k-points, 4 steps): 9 s on 16 vCPUs (AMD EPYC).", "r²SCAN single point with band energies, 2 runs (5 atoms, 128 k-points): 3 s (bands at 49 k-points) and 3 s (bands at 4 k-points) on 4 vCPUs.", "PBE0 single point with band energies (5 atoms, 5×5×5 k-mesh, bands at 1 k-point): 7 s on 16 vCPUs (Intel Xeon).", "Together these used 5.4 vCPU-minutes."]}}